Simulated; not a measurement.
{"formula": "Au2InGaO6", "space_group": "C2/c", "property": "relaxed structure and formation energy", "method": {"name": "r²SCAN", "program": "our DFT code", "known_error": "On oxides and halides in our tests, it missed measured formation enthalpies by 0.07 eV per atom and volumes by 1% on average. Its competing phases and elements may have used any of our builds. Put on one zero, their energies agreed within 0.13 meV per atom in nine of ten, but about one magnetic run in fifty ended in another state."}, "notes": ["A learned potential took the relaxation's first steps, and DFT finished it. No distortion of lower symmetry was looked for, except any that an order of spins or orbitals brings, so the crystal may be unstable against one.", "The values with spin–orbit coupling rest on a further run, with no atom moved. All the others leave it out. In our tests on six compounds, our DFT code and VASP differed by 0.01 eV per atom on average in the coupling's effect on the formation energy.", "The hull is built from a list of measured and predicted phases of these elements, in the same method. Most of those were relaxed by a learned potential and then loosely by DFT, which in a few left the potential's cell as it was.", "In our tests the cohesive energies of 22 transition metals missed by 0.4 eV per atom on average, and a compound carries its elements' errors in proportion.", "A label such as O1 counts that element's sites, in the structure's order.", "The formation energy is relative to fcc Au, tetragonal In, α-Ga and O₂ molecules.", "Our list of phases has no other structure of this formula, so none was compared.", "The gap of an oxide of Zn, Cd, In or tetravalent Sn in r²SCAN is often half the real one."], "structure": {"cell": {"a": 11.947, "b": 7.263, "c": 5.69, "beta": 105.08}, "sites": [["Au", "8f", 0.2474, 0.1362, 0.2535], ["In", "4e", 0, 0.8486, 0.25], ["Ga", "4e", 0, 0.3897, 0.25], ["O", "8f", 0.0779, 0.1868, 0.1329], ["O", "8f", 0.0845, 0.4175, 0.6203], ["O", "8f", 0.1807, 0.1146, 0.7338]], "relaxed_in": "r²SCAN", "before_relaxation": {"source": "a calculated one from the Alexandria database", "space_group": "C2/c", "cell": {"a": 12.14, "b": 7.36, "c": 5.819, "beta": 105.56}, "sites": [["Au", "8f", 0.2471, 0.1353, 0.2543], ["In", "4e", 0, 0.8479, 0.25], ["Ga", "4e", 0, 0.3887, 0.25], ["O", "8f", 0.0766, 0.1839, 0.1342], ["O", "8f", 0.0838, 0.4172, 0.6212], ["O", "8f", 0.1812, 0.116, 0.7444]]}}, "values": {"formation_energy_eV_per_atom": -1.008, "energy_above_hull_meV_per_atom": 69, "cohesive_energy_eV_per_atom": 3.92, "band_gap_eV": 1.46, "gap_is_direct": false, "least_direct_gap_eV": 1.48, "density_g_per_cm3": 9.4, "volume_Å3_per_atom": 11.92, "magnetic_order": "none", "formation_energy_with_spin_orbit_eV_per_atom": -1.025, "band_gap_with_spin_orbit_eV": 1.45, "least_direct_gap_with_spin_orbit_eV": 1.47, "dimensions_of_bonding": 3, "is_polar": false, "nearest_neighbours_Å": {"Ga–O": 1.95, "Au–O": 1.98, "In–O": 2.15}, "neighbours": {"Au": "5 O (4 at 1.98 to 2.00 and 1 at 2.86 Å) [AuO₄ square, angles 77 to 104°; 1 more O at 3.04 Å]", "In": "8 O (6 at 2.15 to 2.38 and 2 at 2.77 Å)", "Ga": "6 O (2 at 1.95, 2 at 1.98 and 2 at 2.10 Å) [GaO₆ octahedron, angles 73 to 106°]", "O1": "1 Ga at 1.95 Å, 1 Au at 2.00 Å and 2 In at 2.15 and 2.77 Å", "O2": "2 Ga at 1.98 and 2.10 Å, 1 Au at 1.99 Å and 1 In at 2.38 Å", "O3": "3 Au (1 at 1.98, 1 at 2.00 and 1 at 2.86 Å) and 1 In at 2.20 Å"}, "shortest_distances_of_other_pairs_Å": {"Au–Au": 3.24, "Ga–Ga": 3.27, "In–Ga": 3.33, "Au–In": 3.39, "Au–Ga": 3.48, "In–In": 3.6}, "lowest_mixture_of_other_formulas": [{"formula": "Au3InO6", "space_group": "C2/m", "share_of_atoms": 0.667, "formation_energy_eV_per_atom": -0.602, "structure_is_from": "our own calculations"}, {"formula": "Ga2O3", "space_group": "C2/m", "share_of_atoms": 0.167, "formation_energy_eV_per_atom": -2.087, "structure_is_from": "the Materials Project"}, {"formula": "InGaO3", "space_group": "P6_3/mmc", "share_of_atoms": 0.167, "formation_energy_eV_per_atom": -1.971, "structure_is_from": "the Materials Project"}], "energy_above_that_mixture_meV_per_atom": 69}, "notes_on_the_results": {"notes": ["Through its 5 O, Au shares edges with 1 Au and 3 In, and corners with 4 Au (Au–O–Au 90 to 132°) and 3 Ga. Through its 8 O, In shares edges with 6 Au, 2 In and 4 Ga. Through its 6 O, Ga shares edges with 4 In and 2 Ga, and corners with 6 Au.", "No moments survive from a start with parallel spins.", "The band gap is indirect, from the zone-boundary point k = (0, 0, 0.5) to a point near k = (0.78, 0, 0). The least direct gap lies at a point near k = (0.69, 0, −0.01). Here k is in the reciprocal axes of the conventional cell."]}, "run_times": {"relaxation_and_ground_state": ["The learned potential PET-MAD, first guess at the structure, which DFT may not use (20 atoms): 13 s on 4 vCPUs (AMD EPYC).", "Our DFT code, r²SCAN single point, 2 runs (20 atoms): 13 s (30 k-points) and 25 s (48 k-points, spin-polarised) on 4 vCPUs (AMD EPYC).", "Our DFT code, r²SCAN single point (20 atoms, 175 k-points): 10 s on 16 vCPUs (AMD EPYC).", "Our DFT code, r²SCAN relaxation (20 atoms, 48 k-points, 6 steps): 10 s on 16 vCPUs (AMD EPYC).", "Our DFT code, r²SCAN single point with band energies (20 atoms, 48 k-points, bands at 85 k-points): 11 s on 16 vCPUs (AMD EPYC).", "Our DFT code, r²SCAN single point with band energies (20 atoms, 48 k-points, bands at 22 k-points): 20 s on 4 vCPUs (AMD EPYC).", "Our DFT code, r²SCAN+SOC single point with band energies (20 atoms, 30 k-points, bands at 13 k-points): 14 s on 16 vCPUs (AMD EPYC).", "Together these used 17 vCPU-minutes."]}}